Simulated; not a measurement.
{"formula": "TiS5", "space_group": "Cmcm", "property": "Seebeck coefficient against doping and temperature", "of": {"carriers": "holes"}, "method": {"name": "Boltzmann equation at a constant relaxation time, on r²SCAN's bands with spin–orbit coupling and without rVV10", "program": "The DFT code and BoltzTraP2 26.3.1", "known_error": "In our tests on six undoped semimetals at 300 K, it had the wrong sign in four, and missed the measured coefficients by 9 to 177 μV/K. In later tests with the DFT code on ScAs and WSi₂, whose bands overlap by over 1 eV, it had the right signs, and missed their small coefficients by up to 7 μV/K. In our tests on 18 doped crystals with gaps under 1 eV in r²SCAN, it missed 76 measured coefficients by 24 μV/K in the median, and nine in ten by under 100."}, "notes": ["BoltzTraP2 interpolated the bands from 579 k-points that symmetry leaves distinct, and misses further points near the edges by about 2 meV.", "Each mass is that of one parabolic band with as many holes and the same conductivity or Seebeck coefficient. Those are of the holes alone, and count the undoped crystal's own among them.", "While one sign of carrier conducts, the coefficient depends on how the relaxation time changes with energy, and not on its length. The second set of values has scattering in proportion to the density of states, which in doped crystals missed measurements by more, nearly always falling short, and sometimes had the wrong sign.", "Doping only moves the Fermi level in the static crystal's bands, which is crude at 10²¹ per cm³. Phonon drag and polarons are left out, and whether the crystal can be so doped or so heated isn't calculated."], "caution": "Some of these results are doubtful; see the notes after them.", "values": {"net_doping_per_cm3": [1e+18, 1e+19, 1e+20, 1e+21], "seebeck_coefficient_microvolt_per_K": {"300 K": [19, 115, 40, null], "600 K": [-9, 29, 75, null], "900 K": [-6, 8, 78, null]}, "seebeck_coefficient_with_scattering_by_density_of_states_microvolt_per_K": {"300 K": [19, 63, 2, null], "600 K": [4, 17, 22, null], "900 K": [13, 16, 27, null]}, "seebeck_coefficient_by_axis_microvolt_per_K": {"a": {"300 K": [3, 108, 30, null], "600 K": [-36, 2, 64, null], "900 K": [-37, -23, 62, null]}, "b": {"300 K": [10, 26, 23, null], "600 K": [-37, -18, 41, null], "900 K": [-174, -156, 4, null]}, "c": {"300 K": [57, 131, 54, null], "600 K": [56, 88, 91, null], "900 K": [66, 77, 104, null]}}, "conductivity_over_relaxation_time_1e18_per_ohm_m_s": {"300 K": [3.4, 5.6, 22, null], "600 K": [9.0, 9.2, 20, null], "900 K": [14, 15, 20, null]}, "conductivity_over_relaxation_time_by_axis_1e18_per_ohm_m_s": {"a": {"300 K": [7.0, 11, 39, null], "600 K": [19, 19, 36, null], "900 K": [30, 30, 37, null]}, "b": {"300 K": [0.1, 0.13, 0.16, null], "600 K": [0.13, 0.13, 0.17, null], "900 K": [0.22, 0.21, 0.19, null]}, "c": {"300 K": [3.0, 5.4, 27, null], "600 K": [7.9, 8.7, 25, null], "900 K": [13, 14, 24, null]}}, "undoped_seebeck_coefficient_microvolt_per_K": {"300 K": -8, "600 K": -13, "900 K": -8}, "undoped_seebeck_coefficient_with_scattering_by_density_of_states_microvolt_per_K": {"300 K": 5, "600 K": 3, "900 K": 12}, "undoped_seebeck_coefficient_by_axis_microvolt_per_K": {"a": {"300 K": -25, "600 K": -40, "900 K": -39}, "b": {"300 K": 4, "600 K": -39, "900 K": -176}, "c": {"300 K": 32, "600 K": 52, "900 K": 64}}, "undoped_conductivity_over_relaxation_time_1e18_per_ohm_m_s": {"300 K": 3.3, "600 K": 9.0, "900 K": 14}, "undoped_conductivity_over_relaxation_time_by_axis_1e18_per_ohm_m_s": {"a": {"300 K": 6.9, "600 K": 19, "900 K": 30}, "b": {"300 K": 0.1, "600 K": 0.13, "900 K": 0.22}, "c": {"300 K": 2.9, "600 K": 7.8, "900 K": 13}}, "undoped_carriers_of_each_sign_per_cm3": {"300 K": 3e+18, "600 K": 1.4e+19, "900 K": 3.6e+19}, "fermi_level_below_the_valence_band_top_eV": {"300 K": [0.0, 0.03, 0.16, null], "600 K": [0.0, 0.02, 0.15, null], "900 K": [0.01, 0.02, 0.13, null]}, "conductivity_mass_in_electron_masses": {"300 K": [0.052, 0.058, 0.13, null], "600 K": [0.09, 0.093, 0.14, null], "900 K": [0.13, 0.13, 0.17, null]}, "seebeck_mass_in_electron_masses": {"300 K": [0.31, 0.3, 0.29, null], "600 K": [0.32, 0.32, 0.32, null], "900 K": [0.33, 0.33, 0.34, null]}, "highest_power_factor_over_relaxation_time_1e10_W_per_m_K2_s": {"300 K": 8.9, "600 K": 12, "900 K": 18}, "doping_at_that_power_factor_per_cm3": {"300 K": 2e+19, "600 K": 8e+19, "900 K": 7e+20}, "seebeck_coefficient_at_that_power_factor_microvolt_per_K": {"300 K": 102, "600 K": 82, "900 K": 53}, "gap_of_these_bands_eV": 0.02}, "structure": {"cell": {"a": 3.345, "b": 12.825, "c": 11.354}, "sites": [["Ti", "4c", 0, 0.1802, 0.25], ["S", "4c", 0, 0.8197, 0.25], ["S", "8f", 0, 0.2794, 0.0581], ["S", "8f", 0, 0.436, 0.6595]], "relaxed_in": "r²SCAN+rVV10", "starting_structure": "a calculated one from the Open Quantum Materials Database"}, "ground_state": {"method": "r²SCAN+rVV10", "program": "dft", "energy_above_hull_meV_per_atom": 103, "magnetic_order": "none"}, "notes_on_the_results": {"notes": ["The undoped crystal's own electrons and holes change the coefficient by 10 μV/K or more up to 10¹⁹ per cm³ at 300 K, up to 10¹⁹ at 600 K and up to 10²⁰ at 900 K, and the second set's often at heavier doping and lower temperature too. Those values, of which some even have their sign reversed, hang on the gap, and on giving electrons and holes the same relaxation time. r²SCAN usually makes a gap too narrow. HSE06 gives these bands a gap of 0.06 eV.", "The bands have a gap of 0.02 eV, against a gap or overlap of under 0.05 eV without spin–orbit coupling. A narrow gap or an overlap can change much with the method, and these results with it.", "Within 0.3 eV of their top, the valence bands have maxima at a point near k = (0.05, 0.95, 0) (2 valleys), at a point near k = (0.04, 0.17, 0) (4 valleys, 0.02 eV lower) and at a point near k = (0.04, 0, 0) (2 valleys, 0.02 eV lower). Here k is in the reciprocal axes of the conventional cell. Valleys with a barrier of under 15 meV between them count as one.", "If the real crystal has a gap, even HSE06 may leave it too narrow or closed, since the structure was relaxed without one, which can move the bonds that set it.", "The undoped values hang on the gap, and the coefficient above all on the assumption that electrons and holes have the same relaxation time. At 300, 600 and 900 K the two sets disagree even in its sign, so the bands alone don't settle it.", "A null Seebeck coefficient at one doping is where the Fermi level would lie over 0.5 eV beyond the gap, which wasn't calculated.", "The values without an axis are for grains of all orientations side by side. It can conduct under 5% as well along b as it does at best, so the coefficient there is of little use, and a few carriers of the other sign can set it.", "The highest power factor is sought among the dopings of 10¹⁷ to 10²¹ per cm³ that give the coefficient the carriers' own sign, and leave the Fermi level within 0.5 eV of the gap. At 900 K it is still rising at one of those limits. At 600 and 900 K its coefficient is under 100 μV/K in size, so the carriers' own conduction of heat would leave a poor thermoelectric.", "The remaining notes are on the crystal's structure and ground state.", "The ground state's bands, in r²SCAN+rVV10, touch or overlap only slightly, and that functional can close a real gap."]}, "run_times": {"this_property": ["r²SCAN single point, 2 runs (12 atoms): 8 s (48 k-points) and 15 s (180 k-points) on 4 vCPUs (AMD EPYC).", "r²SCAN single point with band energies, 3 runs (12 atoms, 96 k-points): from 10 s (bands at 131 k-points) to 15 s (bands at 573 k-points) on 16 vCPUs (AMD EPYC), summing to 35 s.", "r²SCAN single point with band energies, 3 runs (12 atoms, 96 k-points): from 16 s (bands at 27 k-points) to 17 s (bands at 43 k-points) on 4 vCPUs (AMD EPYC), summing to 49 s.", "r²SCAN+SOC single point with band energies, 4 runs (12 atoms, 80 k-points): from 16 s (bands at 48 k-points) to 33 s (bands at 269 k-points) on 16 vCPUs (AMD EPYC), summing to 99 s.", "BoltzTraP2, band interpolation and Boltzmann transport (12 atoms, 8 bands, 579 irreducible k-points): 18 s on 4 vCPUs (AMD EPYC).", "BoltzTraP2, band interpolation and search for valleys (12 atoms, 8 bands, 579 irreducible k-points): 14 s on 4 vCPUs (AMD EPYC).", "Together these used 43 vCPU-minutes."]}}